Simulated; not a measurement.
{"step": "the O vacancy + H₂ → 2 H on its cations", "site": "a vacancy of O", "place": "1.2 Å into the amorphous Al₂O₃ from interface 2, amorphous Al₂O₃ over amorphous SiO₂", "stack": "amorphous Al₂O₃ on amorphous SiO₂", "series": ["the reactions of one O vacancy (at O114, a vacancy of O) in a stack of amorphous Al₂O₃ on amorphous SiO₂, by the reagent"], "model": "The clean cell has 235 atoms and is 11.0 × 11.0 Å in the plane. It repeats 11 Å of amorphous Al₂O₃ and 13 Å of amorphous SiO₂, with no vacuum. The periodic stack has 11 Å of amorphous Al₂O₃ and 13 Å of amorphous SiO₂, with two abrupt interfaces and no hydrogen. Both glasses were melted and quenched together, with walls to keep their cations from mixing, on the learned potential NEP89, and then annealed on the learned potential PET-MAD, while a restraint kept the layers from polarising along the normal. This one was chosen from 8 that r²SCAN relaxed, by their energies, gaps, built-in fields and odd coordinations. r²SCAN aged it by keeping whichever of 140 local disturbances lowered it, and relaxed its atoms and its period at a fixed area. It is one model of many possible local structures.", "method": "Plane-wave PAW DFT in our DFT code, with waves that fade out about a cutoff of 510 eV and end at 561, the one k-point (¼, ¼, ¼) and 0.01 eV of Gaussian smearing. A model of springs sketched routes for this step, with its possible partners and the sides from which they meet. PET-MAD and another learned potential followed those, and proposed 3 routes. The meta-GGA r²SCAN took a single point at each one's top, and relaxed the ends of the lowest 1, with all atoms free in a fixed lattice. It ran a climbing-image nudged elastic band of five inner images on 1 of them. The screened hybrid HSE06 then relaxed that route's ends and band again. The values in the double range-separated hybrid HISS are single points on HSE06's structures. The values in r²SCAN+rVV10 and the GGA RPBE are single points on r²SCAN's structures. The periodic images of each stage's fitted dipole are removed by this study's own model of layered dielectrics. Every functional's start, top and end were solved with a search for lower electronic states. This is one step at one site of one model, and another mechanism can be lower. The energies have no vibrations, tunnelling or temperature.", "known_errors": "Against 10 measured activation energies of H₂'s reaction with dangling bonds and of the H's loss, with zero-point terms, HSE06 was 0.35 eV off on average (16% of their size). That missed our marks, but beat predicting no change between like cases. The others' mean misses were: HISS 0.36 eV (17%), r²SCAN 0.39 eV (18%). At the Si and Ge of a channel, its barriers counted from H₂ in the gas were on average 0.33 eV too low (21%), and its energies to free an H atom 0.48 eV too high (18%). Some of the measured barriers count from H₂ dissolved in the oxide, which could move that first error by 0.1 eV (6%) either way. Those are all in Si, SiGe, SiC or SiO₂, and no other material's, passivant's or step's energy was checked. In 162 cases drawn at random, a wider search from another seed found a top over 0.1 eV lower in r²SCAN for 11, by up to 1.05 eV (65% of its barrier). In 124 cases, VASP's r²SCAN barrier on the same structures differed by 0.01 eV on average (0.9%). A site alone was relaxed once from the clean stack's structure, with no search for lower forms. ", "notes": ["In r²SCAN the start's H₂ is stretched, so it is bound to the site and not free.", "The two paths differ in whether Al51–H237 changes, so some of the functionals' spread may come from that."], "conventions": "The reaction energy is the end's less the start's. Each is this route's own local minimum, with the reactants or the products side by side, and their lowest form can lie well under it. Atoms keep their numbers in the clean stack, but for added ones and the site's own H, which follow those, and z runs across the layers. Each near atom is given in one periodic image, so a bond may cross the cell's edge. An IAO charge is an atom's charge in our DFT code's intrinsic atomic orbitals.", "bonds_in_HSE06": {"broken": ["Al12–Si135", "H236–H237"], "formed": ["Al12–H237", "Al51–H237", "Si135–H236"]}, "barrier_eV": {"HSE06": 0.09, "HISS": 0.11}, "reverse_barrier_eV": {"HSE06": 1.85, "HISS": 2.08}, "reaction_energy_eV": {"HSE06": -1.76, "HISS": -1.97}, "agreement_of_the_functionals": {"spread_of_the_barrier": "0.07 eV, or 78% of HSE06's barrier", "all_give_the_reaction_energy_one_sign": true}, "paths": {"HSE06": {"distance_along_it_angstrom": [0.0, 0.45, 0.88, 1.41, 1.97, 2.55, 3.05], "uncorrected_energy_eV": [0.0, 0.02, 0.09, -0.6, -1.5, -1.75, -1.77], "lengths_angstrom": {"Al12–Si135": [2.46, 2.5, 2.6, 2.74, 2.94, 3.15, 3.21], "Al12–H237": [2.26, 2.32, 2.24, 2.11, 1.78, 1.65, 1.64], "Al51–H236": [1.98, 1.96, 2.05, 2.31, 2.54, 2.69, 2.71], "Al51–H237": [1.97, 1.89, 1.75, 1.64, 1.64, 1.63, 1.63], "Si135–H236": [2.48, 2.32, 2.04, 1.63, 1.47, 1.45, 1.45], "H236–H237": [0.76, 0.78, 0.9, 1.35, 1.69, 1.74, 1.74]}}}, "rates": {"about": "Estimates as (kT/h) exp(−barrier/kT), with any zero-point term above, and with no entropy or tunnelling. They are for atoms that already lie as at that end, so the supply of a reactant isn't in them. A barrier under 0.15 eV has none, nor has a path with no top between its ends, or an end that is held or that lies over a dip. The isotope ratio is from the harmonic partition functions of the modes above. An error of 0.1 eV is a factor of 18 at 125 °C, and of 6 at 400 °C.", "reverse at 125 °C": {"log10_per_second": {"HSE06": -9.4, "HISS": -12.3}, "spread_in_decades": 5.9, "rate_over_that_with_D_for_every_moving_H": 2.2}, "reverse at 400 °C": {"log10_per_second": {"HSE06": 0.0, "HISS": -1.8}, "spread_in_decades": 3.5, "rate_over_that_with_D_for_every_moving_H": 1.7}}, "electrons_in_HSE06": {"gap of amorphous Al₂O₃, eV": 5.44, "start": {"iao_charges": {"H236": 0.11, "H237": 0.0, "Si135": 1.25, "Al12": 1.04, "Al51": 1.34}, "localised orbitals over the valence edge of amorphous Al₂O₃": [{"eV": 1.0, "spin": "both", "filling": 1.0, "largest_shares": {"Si135": 0.29, "Al12": 0.15, "O68": 0.12, "H236": 0.08}}, {"eV": 6.48, "spin": "both", "filling": 0.0, "largest_shares": {"Al51": 0.11, "Si135": 0.09, "Al12": 0.08, "H236": 0.08}}]}, "top": {"iao_charges": {"H236": 0.07, "H237": -0.12, "Si135": 1.3, "Al12": 1.18, "Al51": 1.31}, "localised orbitals over the valence edge of amorphous Al₂O₃": [{"eV": 1.11, "spin": "both", "filling": 1.0, "largest_shares": {"Si135": 0.21, "H237": 0.16, "H236": 0.15, "O68": 0.09}}, {"eV": 6.46, "spin": "both", "filling": 0.0, "largest_shares": {"Al12": 0.08, "H236": 0.05, "Si135": 0.04, "O202": 0.04}}]}, "end": {"iao_charges": {"H236": -0.2, "H237": -0.28, "Si135": 1.61, "Al12": 1.3, "Al51": 1.28}}}, "ends_in_HSE06": {"start": [{"atom": "H236", "bonds_angstrom": {"H237": 0.763}}, {"atom": "H237", "bonds_angstrom": {"H236": 0.763}}, {"atom": "Si135", "bonds_angstrom": {"O229": 1.622, "O68": 1.687, "O181": 1.712, "Al12": 2.462}, "bond_angles_degrees": [82.5, 102.6, 103.0, 114.8, 121.7, 128.4]}, {"atom": "Al12", "bonds_angstrom": {"O202": 1.694, "O234": 1.801, "O120": 1.818, "Si135": 2.462}, "bond_angles_degrees": [83.6, 89.8, 104.4, 109.2, 132.4, 142.5]}, {"atom": "Al51", "bonds_angstrom": {"O89": 1.707, "O172": 1.762, "O82": 1.763}, "bond_angles_degrees": [117.9, 118.9, 119.6]}], "end": [{"atom": "H236", "bonds_angstrom": {"Si135": 1.449}}, {"atom": "H237", "bonds_angstrom": {"Al51": 1.632, "Al12": 1.644}, "bond_angles_degrees": [129.7]}, {"atom": "Si135", "bonds_angstrom": {"H236": 1.449, "O229": 1.594, "O68": 1.633, "O181": 1.667}, "bond_angles_degrees": [104.5, 104.5, 106.7, 107.3, 111.6, 121.1]}, {"atom": "Al12", "bonds_angstrom": {"H237": 1.644, "O202": 1.683, "O234": 1.741, "O120": 1.771}, "bond_angles_degrees": [85.2, 91.5, 100.4, 115.0, 125.5, 132.9]}, {"atom": "Al51", "bonds_angstrom": {"H237": 1.632, "O89": 1.715, "O82": 1.783, "O172": 1.785}, "bond_angles_degrees": [88.4, 100.7, 108.1, 113.0, 119.0, 120.3]}]}, "near_atoms_in_HSE06_angstrom": {"start": {"H237": [-0.27, -0.06, -0.1], "H236": [0.29, 0.43, -0.26], "Al51": [0.52, 0.2, 1.69], "Al12": [1.33, -1.36, -1.01], "O82": [-1.22, -0.07, 1.84], "O197": [-2.02, -0.17, -1.32], "O234": [0.73, -2.14, 0.49], "Al27": [-2.44, -0.2, 0.46], "O89": [1.09, 1.76, 1.31], "O100": [-0.57, 2.17, -1.23], "O202": [0.14, -1.46, -2.21], "Si135": [2.44, 0.8, -1.43], "O172": [1.59, -0.95, 2.49], "Si155": [-1.4, -1.11, -2.57], "O221": [-2.84, 1.5, 0.21], "O229": [1.79, 1.92, -2.41], "Al35": [-0.47, -3.42, 0.62], "O120": [2.92, -2.07, -0.5], "Al21": [2.39, -2.38, 1.37], "Si153": [0.34, 2.63, -2.56], "O181": [3.38, 1.74, -0.35], "Al43": [2.67, 2.5, 1.19], "Al16": [-1.82, -0.79, 3.4], "O68": [3.6, -0.19, -2.17], "O113": [-0.36, -0.83, 4.34], "Al45": [1.47, -0.61, 4.3], "Si163": [4.24, -1.35, -1.21], "Al17": [5.12, 1.23, -0.33]}, "top, those over 0.1 Å from the start": {"H237": [0.0, 0.0, 0.0], "H236": [0.8, 0.21, -0.35], "Al12": [1.31, -1.5, -1.02], "O234": [0.73, -2.3, 0.45], "O68": [3.5, -0.24, -2.17]}, "end, those over 0.1 Å from the start": {"H237": [0.26, -0.29, 0.04], "H236": [1.46, 0.49, -0.95], "Al51": [0.49, 0.23, 1.57], "Al12": [0.99, -1.52, -0.78], "O197": [-1.95, -0.09, -1.32], "O234": [0.68, -2.63, 0.53], "O100": [-0.51, 2.25, -1.29], "Si135": [2.56, 1.15, -1.62], "O172": [1.49, -0.99, 2.42], "O229": [1.87, 2.18, -2.61], "Al35": [-0.64, -3.7, 0.62], "O120": [2.7, -1.76, -0.39], "Al21": [2.31, -2.43, 1.45], "Si153": [0.33, 2.75, -2.65], "O181": [3.45, 1.92, -0.45], "O68": [3.48, -0.08, -2.19], "Si163": [4.06, -1.22, -1.15]}}, "run_times": ["r²SCAN relaxation in our DFT code (235 atoms): 40 s on 16 vCPUs (AMD EPYC).", "r²SCAN single point with a search for lower states in our DFT code, 4 runs (235 to 236 atoms): 67 to 124 s each on 16 vCPUs (AMD EPYC, Intel Xeon 6975P-C).", "sketches of the reaction's routes from a model of springs: 5 s on 2 vCPUs (AMD EPYC).", "searches for saddles and their ends with a learned potential, and not DFT (236 atoms): 29 s on one shared H100.", "r²SCAN single point in our DFT code, 3 runs (236 atoms): 25 to 49 s each on 16 vCPUs (AMD EPYC, Intel Xeon).", "r²SCAN relaxation of a reaction's end in our DFT code, 3 runs (234 to 236 atoms): 129 to 324 s each on 16 vCPUs (AMD EPYC 9755, Intel Xeon).", "search of the reaction's routes with the learned potential PET-MAD (236 atoms): 1,701 s on 16 vCPUs (AMD EPYC).", "r²SCAN elastic band in our DFT code (236 atoms): 998 s on 16 vCPUs (Intel Xeon).", "r²SCAN single point with a search for lower states in our DFT code (234 atoms): 10 s on one H100.", "HSE06 relaxation in our DFT code (235 atoms): 16 s on one H200.", "HSE06 single point with a search for lower states in our DFT code (235 atoms): 25 s on one H200.", "HSE06 relaxation of a reaction's end in our DFT code, 3 runs (234 to 236 atoms): 14 to 17 s each on one H100.", "HSE06 elastic band in our DFT code (236 atoms): 63 s on one H100.", "HSE06 single point with a search for lower states in our DFT code, 4 runs (234 to 236 atoms): 25 to 27 s each on one H100.", "HISS single point with a search for lower states in our DFT code, 4 runs (234 to 236 atoms): 37 to 41 s each on one H100.", "HISS single point with a search for lower states in our DFT code (235 atoms): 36 s on one H200.", "RPBE single point with a search for lower states in our DFT code, 4 runs (235 to 236 atoms): 52 to 118 s each on 16 vCPUs (AMD EPYC, Intel Xeon).", "RPBE single point with a search for lower states in our DFT code (234 atoms): 9 s on one H100.", "r²SCAN+rVV10 single point with a search for lower states in our DFT code, 4 runs (235 to 236 atoms): 94 to 408 s each on 16 vCPUs (AMD EPYC, Intel Xeon, Intel Xeon 6975P-C).", "r²SCAN+rVV10 single point with a search for lower states in our DFT code (234 atoms): 10 s on one H100.", "r²SCAN displacements of hydrogen in our DFT code, 3 runs (236 atoms): 289 to 359 s each on 16 vCPUs (Intel Xeon)."]}